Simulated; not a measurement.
{"formula": "GdScO3", "space_group": "Pnma", "property": "band gap and magnetic moments under pressure", "method": {"name": "r²SCAN, from cells of slightly less and more volume with the shape and atoms relaxed, at 0 K", "program": "dft", "known_error": "In our tests of r²SCAN on nine mostly stiff crystals without moments, the gap's dE/d ln V was on average 1.0 eV from the measured one and its dE/dP 7 meV per GPa, though a soft crystal's error per GPa can be many times that, and those tests say nothing of a magnet's slopes."}, "notes": ["The remaining notes are on the crystal's structure and ground state.", "The gap in r²SCAN is typically 20 to 30% too narrow, by our tests.", "r²SCAN can choose the wrong magnetic order, or give one to a crystal that really has none."], "caution": "The crystal's structure or ground state is in some doubt; see the notes after the results.", "structure": {"cell": {"a": 5.749, "b": 7.945, "c": 5.479}, "sites": [["Gd", "4c", 0.0605, 0.25, 0.4819], ["Sc", "4a", 0, 0, 0], ["O", "4c", 0.4497, 0.25, 0.6222], ["O", "8d", 0.1955, 0.5639, 0.6931]], "relaxed_in": "r²SCAN", "starting_structure": "a measured one from the Crystallography Open Database"}, "values": {"gap_slope_with_pressure_meV_per_GPa": 13.7, "gap_slope_with_log_volume_eV": -2.4, "least_direct_gap_slope_with_log_volume_eV": -2.4, "log_moment_slope_with_log_volume": 0.02, "hydrostatic_bulk_modulus_GPa": 176}, "ground_state": {"method": "r²SCAN", "program": "dft", "energy_above_hull_meV_per_atom": 0, "band_gap_eV": 4.62, "magnetic_order": "antiferromagnetic"}, "notes_on_the_results": {"notes": ["With 2% less and more volume (steps of 0.02 in ln V), and the shape and atoms relaxed, in the same magnetic order, the pressure changes by +3.67 and −3.36 GPa, which is a bulk modulus of 176 GPa. Each 1% of volume changes a by 0.25%, b by 0.44% and c by 0.31%.", "The r²SCAN gap changes by +46 meV when squeezed and by −50 meV when stretched, so dE/d ln V is −2.40 eV and dE/dP is 13.7 meV per GPa.", "The gap stays direct, so the least direct gap has nearly the same slope.", "The integral of the spin density's size, which is 1.42 μB per atom, changes by −0.03% when squeezed and by +0.03% when stretched, so d ln m/d ln V is 0.02.", "The remaining notes are on the crystal's structure and ground state.", "Learned potentials relaxed some other structures of this formula and put them higher, and DFT didn't calculate them, so one may still be lower."]}, "run_times": {"this_property": ["r²SCAN relaxation in a fixed cell, 8 runs (20 atoms, 150 k-points, spin-polarised): from 47 s (1 step) to 3.1 min (5 steps) on 16 vCPUs, summing to 14 min.", "r²SCAN single point with band energies, 3 runs (20 atoms, 150 k-points, spin-polarised): from 42 s (bands at 44 k-points) to 86 s (bands at 47 k-points) on 16 vCPUs, summing to 3.0 min.", "Together these used 4.6 vCPU-hours."]}}